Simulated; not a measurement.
{"formula": "CrRh2O6", "space_group": "P4_2/mnm", "property": "electric field gradients and quadrupole couplings", "method": {"name": "r²SCAN", "program": "dft", "known_error": "In our tests on 74 crystals, none a known magnet or with a U, 83 quadrupole couplings lay typically 10% from the measured ones, but small ones can be far off, and in four salts with nearly degenerate d orbitals Fe's Mössbauer splittings were mostly 1.6 to 3 times too large."}, "notes": ["The gradients are for atoms at rest. Vzz is the tensor's principal value of largest size. A coupling is the size of eQVzz/h, for the isotope's tabulated quadrupole moment Q (Stone, IAEA, INDC(NDS)-0833, 2021). A site's number counts its element's sites in the structure's order.", "The gradients are those of the magnetic state, whose order, uneven filling of the orbitals or slight distortion can give a site a gradient or an asymmetry that the structure's symmetry forbids. Where it makes a site's atoms differ, the largest is given. An NQR line leaves out the hyperfine field of that order, which would split it.", "The remaining notes are on the crystal's structure and ground state.", "Without a U, r²SCAN can turn an insulating oxide or halide with moments into a metal.", "r²SCAN can give a metal moments that are too large, or that the real one lacks, and can choose the wrong order."], "caution": "Some of these results are doubtful; see the notes after them.", "values": {"sites": {"Cr": {"Vzz_1e21_V_per_m2": -5.27, "asymmetry": 0.25, "isotope": "53Cr", "quadrupole_coupling_size_MHz": 19.1, "highest_NQR_line_MHz": 9.66}, "Rh": {"Vzz_1e21_V_per_m2": -7.06, "asymmetry": 0.36}, "O1": {"Vzz_1e21_V_per_m2": -6.37, "asymmetry": 0.05, "Vzz_axis": "at right angles to c", "isotope": "17O", "quadrupole_coupling_size_MHz": 3.94, "highest_NQR_line_MHz": 1.18}, "O2": {"Vzz_1e21_V_per_m2": -6.12, "asymmetry": 0.99, "isotope": "17O", "quadrupole_coupling_size_MHz": 3.79, "highest_NQR_line_MHz": 1.0}}}, "structure": {"cell": {"a": 4.468, "c": 9.085}, "sites": [["Cr", "2a", 0, 0, 0], ["Rh", "4e", 0, 0, 0.3324], ["O", "4f", 0.2996, 0.2996, 0], ["O", "8j", 0.3076, 0.3076, 0.3383]], "relaxed_in": "r²SCAN", "starting_structure": "a guess, made by putting other elements into another crystal's structure, and relaxing or resizing it with learned potentials"}, "ground_state": {"method": "r²SCAN", "program": "dft", "energy_above_hull_meV_per_atom": 0, "magnetic_order": "ferrimagnetic"}, "notes_on_the_results": {"notes": ["By Löwdin's projections, O1's p orbital along the axis of Vzz holds 1.69 electrons, and the two across it 1.57 each on average; O2's p orbital along the axis of Vzz holds 1.69 electrons, and the two across it 1.58 each on average. These counts move charge from anions to cations, so they compare only between sites with like neighbours, and to about 0.03 electron. In our tests an imbalance of under 0.2 electron followed the gradient poorly.", "At Cr and Rh, a coarser mesh of k-points may change the gradient by up to a quarter, or by 0.04 × 10²¹ V/m² where it is small.", "Where the asymmetry is near 1, Vzz's sign and axis say little.", "The remaining notes are on the crystal's structure and ground state.", "The ground state leaves out spin–orbit coupling, which is strong on Rh, and can change or remove the moments, and with them the order and any gap."]}, "run_times": {"this_property": ["r²SCAN single point with electric field gradients, 2 runs (18 atoms, spin-polarised): 29 s (486 k-points) and 41 s (980 k-points) on 16 vCPUs (AMD EPYC).", "r²SCAN single point (18 atoms, 512 k-points, spin-polarised): 30 s on 16 vCPUs (AMD EPYC).", "Together these used 27 vCPU-minutes."]}}